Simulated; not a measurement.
{"material": "amorphous Hf₈₀La₂₀ oxide", "nominal_atomic_percent": {"Hf": 27.59, "La": 6.9, "O": 65.52}, "how_its_cells_were_made": "The learned potential PET-MAD-S 1.6 cooled 6 melts of about 100 atoms (starting temperature 4400 K) at 96 to 98 K/ps, with its pressure corrected to DFT's, to 45% of their starting temperature, and then to 300 K in a few ps. VASP, in r²SCAN+rVV10 without spin, then relaxed each glass's atoms and volume at 0 K. Springs kept the hot anions from pairing. So fast a quench leaves more disorder than a real glass has, and the composition may really crystallise or unmix.", "cell": "Number 2 of 6. One cell's values scatter about the glass's.", "atoms_in_the_cell": {"Hf": 27, "La": 8, "O": 66}, "structure": {"method": "A learned potential's quench, last relaxed in r²SCAN+rVV10 by our DFT code.", "cubic_cell_side_angstrom": 11.003, "positions_angstrom": {"Hf": [[7.57, 3.25, 9.76], [6.94, 9.45, 7.39], [7.01, 3.66, 6.33], [3.53, 1.17, 0.45], [2.22, 9.09, 8.54], [3.0, 3.34, 5.65], [4.93, 9.92, 3.98], [4.27, 6.15, 2.86], [9.67, 5.41, 1.74], [6.7, 7.78, 1.68], [1.52, 0.27, 4.19], [9.13, 9.62, 2.97], [0.33, 0.28, 0.95], [4.79, 1.13, 8.39], [9.53, 0.79, 5.77], [9.18, 8.25, 10.51], [5.5, 2.48, 3.33], [7.77, 7.0, 4.53], [5.3, 7.17, 10.04], [1.88, 3.25, 2.03], [4.56, 4.27, 8.46], [10.91, 3.19, 10.63], [5.0, 4.2, 0.55], [1.3, 5.47, 7.65], [9.57, 0.02, 8.99], [9.11, 1.87, 2.92], [3.67, 9.12, 0.99]], "La": [[1.72, 6.31, 10.95], [1.38, 1.49, 7.88], [1.18, 7.74, 3.71], [7.87, 6.21, 8.16], [4.46, 7.11, 6.18], [6.97, 0.18, 0.47], [10.47, 8.46, 6.68], [10.41, 4.25, 4.97]], "O": [[4.03, 2.52, 1.86], [2.47, 7.64, 1.75], [9.12, 3.86, 2.91], [2.26, 10.51, 0.29], [8.33, 3.98, 7.93], [3.57, 2.62, 7.57], [5.3, 6.32, 0.97], [7.42, 7.14, 10.56], [3.2, 5.12, 7.02], [8.29, 2.44, 5.35], [8.11, 5.24, 5.5], [5.84, 5.24, 7.13], [0.79, 4.33, 9.23], [7.13, 8.86, 3.44], [1.15, 3.64, 6.57], [1.88, 2.33, 0.12], [7.92, 9.76, 9.37], [9.57, 7.63, 8.67], [8.59, 0.08, 4.12], [10.35, 6.99, 0.57], [8.27, 1.39, 9.82], [2.05, 3.71, 3.94], [5.45, 4.43, 2.62], [9.12, 4.14, 10.83], [10.87, 5.85, 3.25], [9.64, 8.13, 4.27], [6.17, 4.94, 9.8], [3.03, 6.43, 4.36], [0.23, 9.95, 2.65], [5.52, 9.21, 5.74], [9.26, 0.31, 1.61], [3.42, 8.28, 10.11], [10.96, 1.25, 10.02], [7.87, 7.85, 6.37], [10.7, 1.78, 4.32], [2.89, 9.77, 4.04], [5.82, 6.56, 4.24], [8.21, 9.06, 1.2], [0.15, 10.48, 5.47], [7.12, 1.7, 2.58], [1.88, 1.13, 2.39], [4.79, 8.24, 2.6], [0.09, 6.18, 6.27], [6.12, 0.2, 7.39], [6.45, 2.81, 0.35], [4.14, 2.95, 10.09], [0.54, 4.53, 1.04], [8.08, 6.48, 2.47], [5.6, 8.85, 0.23], [3.12, 4.88, 1.48], [4.96, 0.81, 4.25], [10.1, 1.5, 7.55], [3.14, 10.93, 8.32], [4.58, 10.81, 1.75], [5.0, 0.47, 10.23], [5.85, 7.9, 8.26], [10.34, 9.91, 10.65], [3.82, 5.69, 9.72], [2.48, 8.37, 6.78], [8.83, 10.3, 7.03], [1.28, 7.16, 8.79], [5.16, 3.34, 5.21], [0.47, 10.06, 8.26], [2.38, 1.43, 5.55], [6.11, 2.79, 8.15], [10.76, 2.22, 1.55]]}}, "density": {"method": "The volume that VASP's r²SCAN+rVV10 gave after the learned potential's quench.", "known_error": "It was 4% from the measured density (root mean square) in 45 oxide glasses and dense films.", "g_per_cm3": 8.71}, "thermal_conductivity": {"method": "Calculated by the harmonic theory of Allen and Feldman, in r²SCAN+rVV10 without spin, by our plane-wave PAW DFT code. That relaxed the cell's atoms again at its volume, to 0.003 eV/Å, and found its force constants by perturbation theory, at 500 eV and Γ. They were interpolated to 4×4×4 wavevectors, with the long-ranged forces of the Born charges. A mode's diffusivity sums its couplings to the others by the heat flux, and we gave that sum's delta function a Gaussian's standard deviation of 1 meV, which is four spacings of the lower half of the modes. The modes have Bose–Einstein statistics, and the structure is frozen at every temperature. Anharmonicity, the long free paths of sound waves, any electrons' heat and a film's interfaces are left out.", "known_error": "It usually reads low, and it failed its check on films. For about 55 bulk oxide glasses at room temperature, it gave a median 0.8 of the measured value, and 0.65 to 1.1 for eight in ten. About a quarter of those were measured as diffusivities, which we multiplied by our own heat capacities. For 19 oxide and nitride films the median was 0.8 too, but that range was 0.5 to 1.6, and it predicted the changes between one laboratory's films no better than assuming none. In–Zn and In–Ga–Zn oxides read 0.45 to 0.75, and no oxide of Hf or Zr could be checked. Other temperatures are nearly unchecked, and the cold values can be much lower still, as Si₃N₄'s was at 100 K.", "at_300_k_w_per_m_k": 0.797, "along_x_y_and_z_at_300_k_w_per_m_k": [0.739, 0.845, 0.806], "by_temperature_w_per_m_k": {"100 K": 0.41, "150 K": 0.557, "200 K": 0.666, "250 K": 0.743, "300 K": 0.797, "400 K": 0.863, "500 K": 0.9, "600 K": 0.921}}, "dielectric_response": {"method": "Perturbation theory in r²SCAN+rVV10 by our DFT code, on a shifted 2×2×2 mesh, with the ions' part from the harmonic modes at Γ. One soft mode can dominate that part in a cell.", "known_error": "These weren't themselves checked against measurements. In 356 oxide cells both constants were a median 2% above those of a method in VASP, whose static constant erred by about 25% against measured oxides. That one was 1.6 to 1.8 times too high for five of nine films with much La or Zr, and only 0.4 to 0.6 of the four highest measured constants, those of Nb₂O₅, SrTa₂O₆, LaLuO₃ and a bismuth borate.", "electronic_dielectric_constant": 4.35, "static_dielectric_constant": 24.1, "mean_born_charges_e": {"Hf": 4.94, "La": 4.28, "O": -2.54}}, "run_times": ["r²SCAN+rVV10 relaxation, perturbation theory with a field and Allen–Feldman sums in our DFT code (101 atoms): 857 s on 16 vCPUs (AMD EPYC)."]}